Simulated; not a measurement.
{"material": "amorphous SiO₂/largely crystalline HfO₂ with an oxide layer of 50% Ba and 50% Sr", "family": "dipole layers between amorphous silica and largely crystalline hafnia", "design": {"dopant": "Ba", "codopant": "Sr", "share": 50}, "added_cations_1e14_per_cm2": {"Ba": 3.63, "Sr": 3.63}, "method": "Learned potentials made this structure. NEP89 quenched the two films, and PET-MAD relaxed them, and then, with every mass set to 25 u, melted the middle of the stack at 5000 K, held it at 3200 K for 4.5 ps, cooled it to 1400 K in 9 ps and then to 100 K, and relaxed it. r²SCAN at 500 eV (PAW, Γ point, dipole correction) then relaxed it for up to 12 steps, towards 0.12 eV/Å. Atoms tagged 0 stayed where the potentials put them, and those tagged 2 moved as one body. The undoped stacks' and crystalline oxides' values were calculated beforehand in the DFT code, with the same PAW files. A threshold shift is the vacuum step of a blank, which is the same stack with a layer of HfO₂, less this stack's.", "check_against_measurements": "This method missed its check: for six elements, differences between mean shifts were 0.32 V off, where 0.25 was allowed and predicting no change gives 0.44. That supports a large change's direction, and not its size. The other quantities are unchecked. No measured shift was compared for Ba. Measured with Sr alone, in other stacks: the most negative of five caps of unknown dose (Kirsch et al., Applied Physics Letters, 2008), whose shifts were 0.25 to 0.6 V in size (Sivasubramani et al., VLSI Symposium 2007).", "limits": "There is no silicon channel, gate metal or fixed charge, and the layer was put at the interface by hand. The potentials have no explicit long-range electrostatics. PET-MAD's energies favour large dipoles more than r²SCAN's do, so it probably exaggerates differences between layers. The slab's free faces can set its gap. The melt's height is fixed by an assumed volume for each oxide, which the added thickness mostly repeats.", "note": "This is one small glass. Its step scatters from glass to glass by 0.6 to 1.2 V, depending on the layer, so only the mean of many is a prediction. A state's shares are as the DFT code divides it among the atoms, and another division would give other shares.", "zero_of_the_shifts": "The blank only adds HfO₂ to HfO₂, which should shift nothing, yet its vacuum step lies 0.26 ± 0.05 V from that of the stack with no layer, for an unknown cause. So the zero of these shifts is unsure by about that much, and those from the blank were mostly more negative than the measured ones.", "threshold_shift_of_all_cells_V": {"mean": -1.174, "standard_error": 0.09, "cells": 127, "mean_from_the_stack_with_no_layer": -0.912}, "r2SCAN": {"vacuum_step_hafnia_less_silica_eV": -0.886, "slab_gap_eV": 4.158, "highest_filled_state_shares": {"O": 0.94, "Si": 0.0, "Hf": 0.02, "Sr": 0.02, "Ba": 0.02}, "lowest_empty_state_shares": {"O": 0.39, "Si": 0.0, "Hf": 0.6, "Sr": 0.0, "Ba": 0.0}, "threshold_shift_V": -0.816, "largest_force_left_eV_per_angstrom": 0.074, "dopants": {"Ba": {"effective_coordination_number": 5.62, "oxygen_bond_angstrom": 2.678, "share_of_its_oxygens_on_Si": 0.59, "share_of_its_oxygens_on_Hf": 0.5}, "Sr": {"effective_coordination_number": 4.74, "oxygen_bond_angstrom": 2.471, "share_of_its_oxygens_on_Si": 0.73, "share_of_its_oxygens_on_Hf": 0.27}}, "Si_O_Si_bridges": 41, "oxygens_on_one_Si": 14, "O_O_bonds": 0}, "structure_from_the_learned_potentials": {"cell_angstrom": [10.5, 10.5, 29.0], "elements": "O O O O O Si Si Si Si O Si Si O O O O O O O O Si Si O O Si Si O O O O Si O O Si Si O O Si O O Si Si Si Si O Si O O O O O O Si Si O O O Si O O O O O Si O O O O O Si O O Hf O Hf Hf Hf Hf O O O O O O O O O O O Hf O O O O O O O O O O O O O O Hf Hf Hf O O O O O Hf Hf Hf O O O O O Hf Hf Hf Hf Hf Hf O Hf O Hf Hf O O O O O Hf Hf O O Hf O O O O O Sr Sr Ba O Ba Ba O O O Sr Sr Ba O O", "tags": "0110100111100100111001010110001111000011111110111000011100000000001110012211112111212112212221211212122112122121212112121221222211221111212221121111111111111111", "positions_angstrom": [[1.5, 6.109, 8.411], [8.585, 1.656, 12.098], [1.19, 10.476, 11.365], [9.453, 1.032, 5.084], [9.91, 5.098, 11.851], [4.208, 8.184, 6.089], [9.647, 2.476, 5.879], [8.904, 7.273, 13.866], [2.45, 9.449, 11.329], [3.298, 9.509, 9.949], [8.338, 4.46, 9.136], [3.072, 6.487, 8.278], [7.533, 4.379, 7.781], [9.232, 3.17, 16.181], [8.498, 3.562, 5.466], [2.8, 2.696, 7.403], [2.345, 1.612, 9.703], [0.142, 2.403, 10.7], [4.917, 8.013, 11.729], [9.347, 2.106, 7.442], [7.524, 4.675, 6.194], [8.774, 1.801, 16.832], [7.769, 8.031, 7.523], [2.27, 2.285, 12.229], [6.704, 9.218, 7.553], [10.45, 6.394, 8.636], [8.213, 7.041, 12.318], [3.265, 4.152, 5.319], [8.193, 6.123, 5.81], [9.105, 8.671, 5.283], [1.479, 1.606, 11.039], [3.59, 3.274, 14.301], [9.067, 0.611, 9.633], [4.984, 9.543, 12.324], [9.963, 10.041, 5.596], [0.976, 9.902, 5.076], [5.645, 8.907, 6.368], [2.952, 1.328, 8.268], [3.398, 9.954, 12.586], [8.504, 0.625, 15.747], [9.005, 6.176, 11.145], [3.69, 6.953, 11.386], [9.093, 1.966, 10.635], [2.174, 2.706, 13.827], [9.824, 4.898, 8.656], [2.338, 2.895, 5.847], [5.449, 10.485, 11.02], [3.676, 6.586, 9.801], [7.81, 5.576, 10.188], [3.351, 7.867, 7.442], [0.69, 3.065, 5.715], [9.98, 10.101, 7.218], [4.397, 5.188, 5.957], [4.783, 10.097, 9.587], [5.859, 9.091, 8.936], [1.831, 1.394, 14.713], [5.934, 4.643, 5.754], [2.359, 10.478, 5.691], [3.961, 5.355, 7.526], [3.424, 9.337, 5.269], [2.252, 0.192, 7.324], [2.692, 1.472, 5.097], [4.458, 0.77, 8.532], [8.807, 7.499, 6.416], [10.143, 7.243, 7.279], [4.354, 6.725, 5.342], [9.914, 7.093, 10.04], [8.203, 3.046, 9.867], [1.024, 3.804, 14.104], [9.003, 0.622, 7.999], [7.481, 0.161, 7.57], [2.231, 7.865, 11.599], [4.023, 4.953, 23.495], [5.173, 3.202, 23.92], [8.288, 8.344, 19.825], [5.555, 10.179, 18.707], [3.194, 7.827, 16.625], [0.484, 10.096, 18.443], [10.423, 3.211, 23.924], [1.542, 10.178, 20.267], [7.131, 5.06, 18.226], [4.116, 6.695, 19.949], [2.731, 3.209, 23.87], [1.927, 5.302, 17.939], [5.493, 4.953, 22.106], [6.958, 3.13, 20.221], [3.428, 9.418, 15.672], [5.492, 8.455, 22.103], [10.419, 10.21, 23.919], [7.852, 9.293, 16.356], [7.978, 10.209, 23.869], [8.02, 8.458, 21.912], [5.494, 1.456, 22.101], [2.123, 3.166, 20.092], [2.728, 10.206, 23.866], [9.409, 10.098, 19.786], [4.807, 6.55, 16.627], [2.772, 1.461, 21.911], [9.912, 1.328, 17.946], [2.77, 8.46, 21.907], [6.175, 10.251, 16.816], [5.17, 10.205, 23.916], [5.168, 6.703, 23.918], [6.856, 6.738, 20.289], [5.567, 6.531, 18.524], [1.358, 10.211, 22.393], [2.952, 1.307, 19.759], [8.021, 4.957, 21.914], [10.419, 6.708, 23.92], [4.503, 8.466, 18.34], [7.976, 6.712, 23.869], [2.015, 0.888, 18.062], [6.612, 3.205, 22.394], [8.528, 1.665, 19.822], [1.362, 3.212, 22.395], [7.19, 8.246, 18.128], [9.342, 6.678, 19.505], [8.023, 1.461, 21.913], [6.905, 10.213, 20.174], [7.98, 3.209, 23.871], [5.917, 3.285, 18.097], [4.021, 8.454, 23.492], [9.271, 8.458, 23.497], [8.292, 4.97, 19.866], [6.608, 6.705, 22.395], [9.274, 4.958, 23.498], [2.727, 6.71, 23.862], [4.026, 1.455, 23.495], [1.632, 6.764, 20.338], [2.745, 5.118, 19.681], [6.609, 10.206, 22.394], [0.242, 8.46, 22.107], [4.577, 4.613, 18.77], [9.505, 3.374, 19.767], [1.813, 8.482, 18.116], [5.73, 3.333, 16.218], [9.275, 1.46, 23.498], [2.958, 8.372, 19.851], [0.244, 1.464, 22.107], [2.772, 4.955, 21.909], [1.356, 6.709, 22.391], [9.729, 9.054, 17.153], [4.724, 1.616, 18.647], [0.242, 4.959, 22.105], [4.07, 10.127, 20.144], [10.1, 8.294, 13.502], [1.244, 6.058, 13.264], [4.904, 5.109, 14.675], [1.332, 3.055, 16.854], [7.552, 1.867, 17.993], [8.172, 9.693, 11.978], [10.349, 6.418, 17.007], [3.639, 5.834, 12.49], [7.817, 8.063, 14.806], [1.835, 7.138, 15.397], [1.321, 9.611, 14.567], [9.211, 3.559, 13.733], [4.73, 1.04, 15.112], [9.342, 5.905, 14.549], [5.995, 9.868, 13.465]]}, "structure_after_r2SCAN": {"cell_angstrom": [10.5, 10.5, 29.0], "elements": "O O O O O Si Si Si Si O Si Si O O O O O O O O Si Si O O Si Si O O O O Si O O Si Si O O Si O O Si Si Si Si O Si O O O O O O Si Si O O O Si O O O O O Si O O O O O Si O O Hf O Hf Hf Hf Hf O O O O O O O O O O O Hf O O O O O O O O O O O O O O Hf Hf Hf O O O O O Hf Hf Hf O O O O O Hf Hf Hf Hf Hf Hf O Hf O Hf Hf O O O O O Hf Hf O O Hf O O O O O Sr Sr Ba O Ba Ba O O O Sr Sr Ba O O", "tags": "0110100111100100111001010110001111000011111110111000011100000000001110012211112111212112212221211212122112122121212112121221222211221111212221121111111111111111", "positions_angstrom": [[1.5, 6.109, 8.411], [8.531, 1.62, 12.104], [1.198, 10.387, 11.357], [9.453, 1.032, 5.084], [9.971, 5.012, 11.828], [4.208, 8.184, 6.089], [9.647, 2.476, 5.879], [9.032, 7.13, 13.86], [2.478, 9.382, 11.321], [3.303, 9.483, 9.933], [8.358, 4.432, 9.13], [3.072, 6.487, 8.278], [7.533, 4.379, 7.781], [9.436, 2.927, 16.181], [8.498, 3.562, 5.466], [2.8, 2.696, 7.403], [2.294, 1.574, 9.684], [0.13, 2.335, 10.789], [4.962, 7.992, 11.693], [9.347, 2.106, 7.442], [7.524, 4.675, 6.194], [9.005, 1.54, 16.808], [7.769, 8.031, 7.523], [2.314, 2.164, 12.224], [6.704, 9.218, 7.553], [10.452, 6.379, 8.626], [8.305, 6.96, 12.334], [3.265, 4.152, 5.319], [8.193, 6.123, 5.81], [9.105, 8.671, 5.283], [1.476, 1.521, 11.047], [3.703, 3.062, 14.282], [9.079, 0.586, 9.63], [5.026, 9.519, 12.291], [9.963, 10.041, 5.596], [0.976, 9.902, 5.076], [5.645, 8.907, 6.368], [2.952, 1.328, 8.268], [3.432, 9.892, 12.573], [8.742, 0.362, 15.724], [9.068, 6.106, 11.145], [3.758, 6.906, 11.372], [9.077, 1.921, 10.651], [2.264, 2.522, 13.837], [9.834, 4.88, 8.626], [2.338, 2.895, 5.847], [5.447, 10.488, 11.002], [3.703, 6.568, 9.783], [7.849, 5.538, 10.198], [3.351, 7.867, 7.442], [0.69, 3.065, 5.715], [9.98, 10.101, 7.218], [4.397, 5.188, 5.957], [4.783, 10.085, 9.577], [5.852, 9.078, 8.923], [1.922, 1.198, 14.704], [5.934, 4.643, 5.754], [2.359, 10.478, 5.691], [3.961, 5.355, 7.526], [3.424, 9.337, 5.269], [2.252, 0.192, 7.324], [2.692, 1.472, 5.097], [4.458, 0.77, 8.532], [8.807, 7.499, 6.416], [10.143, 7.243, 7.279], [4.354, 6.725, 5.342], [9.943, 7.053, 10.044], [8.235, 3.013, 9.848], [1.136, 3.637, 14.136], [9.003, 0.622, 7.999], [7.481, 0.161, 7.57], [2.29, 7.798, 11.61], [4.32, 4.686, 23.475], [5.47, 2.935, 23.9], [8.55, 8.095, 19.8], [5.794, 9.911, 18.709], [3.418, 7.579, 16.599], [0.73, 9.839, 18.442], [10.72, 2.944, 23.904], [1.81, 9.914, 20.24], [7.382, 4.807, 18.2], [4.391, 6.446, 19.932], [3.028, 2.942, 23.85], [2.185, 5.059, 17.931], [5.791, 4.686, 22.086], [7.232, 2.876, 20.197], [3.64, 9.162, 15.627], [5.79, 8.188, 22.083], [10.717, 9.943, 23.898], [8.049, 9.062, 16.38], [8.275, 9.942, 23.849], [8.317, 8.192, 21.892], [5.791, 1.189, 22.081], [2.393, 2.903, 20.068], [3.025, 9.939, 23.846], [9.677, 9.853, 19.801], [5.032, 6.304, 16.605], [3.069, 1.194, 21.891], [10.149, 1.052, 17.903], [3.068, 8.193, 21.886], [6.386, 10.029, 16.806], [5.467, 9.938, 23.896], [5.465, 6.436, 23.898], [7.13, 6.475, 20.269], [5.817, 6.286, 18.5], [1.656, 9.944, 22.373], [3.214, 1.048, 19.731], [8.318, 4.69, 21.894], [10.716, 6.44, 23.9], [4.717, 8.214, 18.307], [8.274, 6.445, 23.849], [2.26, 0.636, 18.038], [6.909, 2.938, 22.374], [8.787, 1.407, 19.806], [1.659, 2.945, 22.375], [7.377, 8.008, 18.136], [9.592, 6.424, 19.471], [8.32, 1.194, 21.893], [7.17, 9.949, 20.154], [8.277, 2.942, 23.851], [6.176, 3.043, 18.068], [4.318, 8.187, 23.472], [9.568, 8.191, 23.477], [8.549, 4.716, 19.842], [6.905, 6.438, 22.374], [9.571, 4.69, 23.478], [3.024, 6.443, 23.842], [4.323, 1.188, 23.474], [1.91, 6.506, 20.316], [3.02, 4.854, 19.661], [6.906, 9.939, 22.374], [0.54, 8.193, 22.087], [4.837, 4.358, 18.756], [9.764, 3.117, 19.717], [2.037, 8.233, 18.081], [5.934, 3.118, 16.191], [9.572, 1.193, 23.478], [3.202, 8.107, 19.826], [0.541, 1.197, 22.087], [3.069, 4.688, 21.889], [1.654, 6.442, 22.371], [9.896, 8.774, 17.226], [4.978, 1.368, 18.629], [0.54, 4.692, 22.085], [4.33, 9.87, 20.128], [10.258, 8.121, 13.519], [1.371, 5.867, 13.234], [5.035, 4.884, 14.633], [1.523, 2.82, 16.893], [7.792, 1.605, 17.967], [8.291, 9.638, 12.14], [10.591, 6.182, 16.98], [3.747, 5.756, 12.446], [7.939, 7.949, 14.765], [2.047, 6.892, 15.373], [1.546, 9.382, 14.531], [9.313, 3.428, 13.774], [4.841, 0.865, 15.208], [9.434, 5.758, 14.553], [6.051, 9.829, 13.426]]}, "run_times": ["melt and quench of 2 cells with the learned potential PET-MAD, 64 runs (160 atoms): 2,020 to 5,320 s each on 4 vCPUs (AMD EPYC, Intel Xeon).", "r²SCAN relaxation, 127 runs (160 atoms): 115 to 1,219 s each on 16 vCPUs (AMD EPYC, Intel Xeon).", "HSE06 single point, 4 runs (160 atoms): 393 to 486 s each on 16 vCPUs (AMD EPYC)."]}